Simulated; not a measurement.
{"material": "amorphous Si₂Y₂O₇ on 4H-SiC", "family": "amorphous insulators on GaN and silicon carbide", "design": {"channel": "4H-SiC", "host": "Y", "guest": "Si", "share": 0.5, "nitrogen": 0}, "what": "one periodic stack of amorphous Si₂Y₂O₇ and 4H-SiC(0001), with two interfaces", "formula": "Y18C120H24O75Si138", "method": "Quenched from the melt with the learned potential PET-MAD, and partly relaxed in r²SCAN with the channel's inner planes held. The barriers use this stack's line-up, HSE06 edges for the channel, and dielectric-dependent PBE0 edges for the vibrating glass. The channel is two mirrored halves, whose backs are capped with hydrogen and face each other across a gap.", "check_against_measurements": {"summary": "Barriers for holes were compared with 18 photoemission values from three groups, mostly of simple oxides on GaN. A change of insulator within one group's values was 0.63 eV off, against 1.03 eV for predicting no change, but among the metal oxides alone it was hardly better than predicting no change. Barriers for electrons failed the same check (1.6 eV off, no better than no change), and oxynitrides, the interface's own dipole and the other properties are unchecked.", "properties": {"barrier for holes": {"bar": "missed, with an error in a change of 0.63 eV, where 0.5 was allowed and predicting no change gives 1.03", "least_change_taken_as_resolved": "0.65 eV"}}, "failed": {"barrier for electrons": "an error in a change of 1.63 eV, against a bar of 0.50 and 1.60 for predicting no change"}}, "known_limit": "Against 12 measured cases on GaN and SiC, ten of this method's conduction edges were within about 0.8 eV, as often high as low. MgO's was about 3 eV too low, and that of an oxide of Al and Ti 1.5 eV too high. So a change in the barrier for electrons between insulators was no better than predicting none.", "caveats": ["By our own rule, a cell is partly crystallised if its cations' strongest Bragg peak is over half a perfect crystal's. Glassy ones have 0.15 to 0.4 of it, and some lie between.", "The hybrid's gaps of these glasses can miss those of real films by about 2 eV either way. Silica's is 9.9 eV against a measured 8.9 (Afanas'ev and Stesmans, 2000), and MgO's barriers on GaN are 2.3 eV for holes and 0.1 for electrons, against a measured 1.2 and 2.8 (Supardan and colleagues, 2019)."], "against_photoemission": "This very pair wasn't compared. In the check's SiO₂ on 4H-SiC, the insulator's conduction edge over the channel's valence edge is 0.13 eV above one group's measured value, and the barrier for holes is 0.88 eV above one group's measured value. This design may miss by another amount.", "quench_ps": 13.8, "partly_crystallised": false, "strongest_bragg_peak_of_the_cations": 0.224, "barriers_ev": {"electrons": 1.623, "holes": 2.536}, "r2scan_gap_at_one_k_point_ev": 2.764, "largest_force_left_ev_angstrom": 0.061, "structure_from_learned_potential": {"lattice_angstrom": [[9.228, 5.328, 0.0], [-9.228, 5.328, 0.0], [0.0, 0.0, 45.101]], "sites_fractional": [["Si", 0.0031, 0.5043, 0.6083], ["Si", 0.1666, 0.8421, 0.6063], ["Si", 0.9983, 0.0034, 0.6089], ["Si", 0.1672, 0.336, 0.6059], ["Si", 0.3315, 0.6705, 0.6066], ["Si", 0.3372, 0.1759, 0.608], ["Si", 0.5035, 0.5153, 0.61], ["Si", 0.6667, 0.8424, 0.6071], ["Si", 0.5003, 0.0072, 0.6101], ["Si", 0.6675, 0.3422, 0.6077], ["Si", 0.8355, 0.6706, 0.6075], ["Si", 0.8329, 0.1728, 0.6091], ["C", 0.166, 0.6721, 0.5938], ["C", 0.3356, 0.0075, 0.5941], ["C", 0.1666, 0.1689, 0.5942], ["C", 0.3353, 0.5051, 0.5935], ["C", 0.498, 0.8381, 0.5943], ["C", 0.5013, 0.3452, 0.5947], ["C", 0.6695, 0.6745, 0.5945], ["C", 0.8333, 0.0065, 0.5942], ["C", 0.6665, 0.1721, 0.5945], ["C", 0.8382, 0.5058, 0.5939], ["C", 0.9985, 0.8379, 0.5935], ["C", 0.9999, 0.3374, 0.5938], ["Si", 0.1661, 0.6672, 0.5517], ["Si", 0.3343, 0.0017, 0.5521], ["Si", 0.1665, 0.1666, 0.552], ["Si", 0.3344, 0.5007, 0.5517], ["Si", 0.4996, 0.8345, 0.5521], ["Si", 0.5, 0.3359, 0.5524], ["Si", 0.6669, 0.6676, 0.5521], ["Si", 0.8332, 0.0012, 0.5522], ["Si", 0.6664, 0.1672, 0.5525], ["Si", 0.8347, 0.5008, 0.5519], ["Si", 0.9993, 0.8341, 0.5517], ["Si", 0.9992, 0.3338, 0.5518], ["C", 0.1667, 0.5, 0.538], ["C", 0.3333, 0.8333, 0.538], ["C", 0.1667, 1.0, 0.538], ["C", 0.3333, 0.3333, 0.538], ["C", 0.5, 0.6667, 0.538], ["C", 0.5, 0.1667, 0.538], ["C", 0.6667, 0.5, 0.538], ["C", 0.8333, 0.8333, 0.538], ["C", 0.6667, 1.0, 0.538], ["C", 0.8333, 0.3333, 0.538], ["C", 0.0, 0.6667, 0.538], ["C", 0.0, 0.1667, 0.538], ["Si", 0.1667, 0.5, 0.496], ["Si", 0.3333, 0.8333, 0.496], ["Si", 0.1667, 1.0, 0.496], ["Si", 0.3333, 0.3333, 0.496], ["Si", 0.5, 0.6667, 0.496], ["Si", 0.5, 0.1667, 0.496], ["Si", 0.6667, 0.5, 0.496], ["Si", 0.8333, 0.8333, 0.496], ["Si", 0.6667, 1.0, 0.496], ["Si", 0.8333, 0.3333, 0.496], ["Si", 0.0, 0.6667, 0.496], ["Si", 0.0, 0.1667, 0.496], ["C", 0.1667, 0.6667, 0.482], ["C", 0.3333, 0.0, 0.482], ["C", 0.1667, 0.1667, 0.482], ["C", 0.3333, 0.5, 0.482], ["C", 0.5, 0.8333, 0.482], ["C", 0.5, 0.3333, 0.482], ["C", 0.6667, 0.6667, 0.482], ["C", 0.8333, 0.0, 0.482], ["C", 0.6667, 0.1667, 0.482], ["C", 0.8333, 0.5, 0.482], ["C", 0.0, 0.8333, 0.482], ["C", 0.0, 0.3333, 0.482], ["Si", 0.1667, 0.6667, 0.4401], ["Si", 0.3333, 0.0, 0.4401], ["Si", 0.1667, 0.1667, 0.4401], ["Si", 0.3333, 0.5, 0.4401], ["Si", 0.5, 0.8333, 0.4401], ["Si", 0.5, 0.3333, 0.4401], ["Si", 0.6667, 0.6667, 0.4401], ["Si", 0.8333, 0.0, 0.4401], ["Si", 0.6667, 0.1667, 0.4401], ["Si", 0.8333, 0.5, 0.4401], ["Si", 0.0, 0.8333, 0.4401], ["Si", 0.0, 0.3333, 0.4401], ["C", 1.0, 0.5, 0.4263], ["C", 0.1667, 0.8333, 0.4263], ["C", 0.0, 0.0, 0.4263], ["C", 0.1667, 0.3333, 0.4263], ["C", 0.3333, 0.6667, 0.4263], ["C", 0.3333, 0.1667, 0.4263], ["C", 0.5, 0.5, 0.4263], ["C", 0.6667, 0.8333, 0.4263], ["C", 0.5, 1.0, 0.4263], ["C", 0.6667, 0.3333, 0.4263], ["C", 0.8333, 0.6667, 0.4263], ["C", 0.8333, 0.1667, 0.4263], ["Si", 1.0, 0.5, 0.3843], ["Si", 0.1667, 0.8333, 0.3843], ["Si", 0.0, 0.0, 0.3843], ["Si", 0.1667, 0.3333, 0.3843], ["Si", 0.3333, 0.6667, 0.3843], ["Si", 0.3333, 0.1667, 0.3843], ["Si", 0.5, 0.5, 0.3843], ["Si", 0.6667, 0.8333, 0.3843], ["Si", 0.5, 1.0, 0.3843], ["Si", 0.6667, 0.3333, 0.3843], ["Si", 0.8333, 0.6667, 0.3843], ["Si", 0.8333, 0.1667, 0.3843], ["C", 0.1667, 0.6667, 0.3703], ["C", 0.3333, 0.0, 0.3703], ["C", 0.1667, 0.1667, 0.3703], ["C", 0.3333, 0.5, 0.3703], ["C", 0.5, 0.8333, 0.3703], ["C", 0.5, 0.3333, 0.3703], ["C", 0.6667, 0.6667, 0.3703], ["C", 0.8333, 0.0, 0.3703], ["C", 0.6667, 0.1667, 0.3703], ["C", 0.8333, 0.5, 0.3703], ["C", 0.0, 0.8333, 0.3703], ["C", 0.0, 0.3333, 0.3703], ["H", 0.1667, 0.6667, 0.3466], ["H", 0.3333, 0.0, 0.3466], ["H", 0.1667, 0.1667, 0.3466], ["H", 0.3333, 0.5, 0.3466], ["H", 0.5, 0.8333, 0.3466], ["H", 0.5, 0.3333, 0.3466], ["H", 0.6667, 0.6667, 0.3466], ["H", 0.8333, 0.0, 0.3466], ["H", 0.6667, 0.1667, 0.3466], ["H", 0.8333, 0.5, 0.3466], ["H", 0.0, 0.8333, 0.3466], ["H", 0.0, 0.3333, 0.3466], ["Si", 0.0026, 0.4991, 0.9978], ["Si", 0.1599, 0.8307, 0.999], ["Si", 0.9966, 0.9982, 0.9975], ["Si", 0.1606, 0.3273, 0.9975], ["Si", 0.3292, 0.6687, 0.9979], ["Si", 0.3388, 0.1648, 0.9989], ["Si", 0.4958, 0.4981, 0.0031], ["Si", 0.663, 0.8281, 0.0023], ["Si", 0.502, 0.9957, 0.0015], ["Si", 0.6664, 0.3376, 0.0016], ["Si", 0.8318, 0.6653, 0.0037], ["Si", 0.8292, 0.1685, 0.9998], ["C", 0.1649, 0.6674, 0.0134], ["C", 0.3327, 0.9962, 0.0129], ["C", 0.1676, 0.1633, 0.0115], ["C", 0.3268, 0.4985, 0.0124], ["C", 0.4972, 0.8291, 0.0146], ["C", 0.4974, 0.3319, 0.015], ["C", 0.6641, 0.6638, 0.0167], ["C", 0.8313, 0.0004, 0.0128], ["C", 0.664, 0.1674, 0.0142], ["C", 0.8357, 0.4995, 0.0141], ["C", 0.9978, 0.835, 0.0141], ["C", 0.9977, 0.3303, 0.0133], ["Si", 0.1664, 0.6667, 0.0552], ["Si", 0.3329, 0.9991, 0.0555], ["Si", 0.1668, 0.1661, 0.0547], ["Si", 0.3311, 0.4997, 0.0552], ["Si", 0.4988, 0.832, 0.0563], ["Si", 0.4991, 0.3327, 0.0565], ["Si", 0.6662, 0.6663, 0.0573], ["Si", 0.8337, 0.0006, 0.0554], ["Si", 0.6665, 0.1669, 0.0562], ["Si", 0.8345, 0.4998, 0.056], ["Si", 0.0002, 0.8343, 0.0559], ["Si", 0.9999, 0.333, 0.0552], ["C", 0.1667, 0.5, 0.0697], ["C", 0.3333, 0.8333, 0.0697], ["C", 0.1667, 1.0, 0.0697], ["C", 0.3333, 0.3333, 0.0697], ["C", 0.5, 0.6667, 0.0697], ["C", 0.5, 0.1667, 0.0697], ["C", 0.6667, 0.5, 0.0697], ["C", 0.8333, 0.8333, 0.0697], ["C", 0.6667, 1.0, 0.0697], ["C", 0.8333, 0.3333, 0.0697], ["C", 0.0, 0.6667, 0.0697], ["C", 0.0, 0.1667, 0.0697], ["Si", 0.1667, 0.5, 0.1117], ["Si", 0.3333, 0.8333, 0.1117], ["Si", 0.1667, 1.0, 0.1117], ["Si", 0.3333, 0.3333, 0.1117], ["Si", 0.5, 0.6667, 0.1117], ["Si", 0.5, 0.1667, 0.1117], ["Si", 0.6667, 0.5, 0.1117], ["Si", 0.8333, 0.8333, 0.1117], ["Si", 0.6667, 1.0, 0.1117], ["Si", 0.8333, 0.3333, 0.1117], ["Si", 0.0, 0.6667, 0.1117], ["Si", 0.0, 0.1667, 0.1117], ["C", 0.1667, 0.6667, 0.1256], ["C", 0.3333, 0.0, 0.1256], ["C", 0.1667, 0.1667, 0.1256], ["C", 0.3333, 0.5, 0.1256], ["C", 0.5, 0.8333, 0.1256], ["C", 0.5, 0.3333, 0.1256], ["C", 0.6667, 0.6667, 0.1256], ["C", 0.8333, 0.0, 0.1256], ["C", 0.6667, 0.1667, 0.1256], ["C", 0.8333, 0.5, 0.1256], ["C", 0.0, 0.8333, 0.1256], ["C", 0.0, 0.3333, 0.1256], ["Si", 0.1667, 0.6667, 0.1675], ["Si", 0.3333, 0.0, 0.1675], ["Si", 0.1667, 0.1667, 0.1675], ["Si", 0.3333, 0.5, 0.1675], ["Si", 0.5, 0.8333, 0.1675], ["Si", 0.5, 0.3333, 0.1675], ["Si", 0.6667, 0.6667, 0.1675], ["Si", 0.8333, 0.0, 0.1675], ["Si", 0.6667, 0.1667, 0.1675], ["Si", 0.8333, 0.5, 0.1675], ["Si", 0.0, 0.8333, 0.1675], ["Si", 0.0, 0.3333, 0.1675], ["C", 1.0, 0.5, 0.1813], ["C", 0.1667, 0.8333, 0.1813], ["C", 0.0, 0.0, 0.1813], ["C", 0.1667, 0.3333, 0.1813], ["C", 0.3333, 0.6667, 0.1813], ["C", 0.3333, 0.1667, 0.1813], ["C", 0.5, 0.5, 0.1813], ["C", 0.6667, 0.8333, 0.1813], ["C", 0.5, 1.0, 0.1813], ["C", 0.6667, 0.3333, 0.1813], ["C", 0.8333, 0.6667, 0.1813], ["C", 0.8333, 0.1667, 0.1813], ["Si", 1.0, 0.5, 0.2233], ["Si", 0.1667, 0.8333, 0.2233], ["Si", 0.0, 0.0, 0.2233], ["Si", 0.1667, 0.3333, 0.2233], ["Si", 0.3333, 0.6667, 0.2233], ["Si", 0.3333, 0.1667, 0.2233], ["Si", 0.5, 0.5, 0.2233], ["Si", 0.6667, 0.8333, 0.2233], ["Si", 0.5, 1.0, 0.2233], ["Si", 0.6667, 0.3333, 0.2233], ["Si", 0.8333, 0.6667, 0.2233], ["Si", 0.8333, 0.1667, 0.2233], ["C", 0.1667, 0.6667, 0.2373], ["C", 0.3333, 0.0, 0.2373], ["C", 0.1667, 0.1667, 0.2373], ["C", 0.3333, 0.5, 0.2373], ["C", 0.5, 0.8333, 0.2373], ["C", 0.5, 0.3333, 0.2373], ["C", 0.6667, 0.6667, 0.2373], ["C", 0.8333, 0.0, 0.2373], ["C", 0.6667, 0.1667, 0.2373], ["C", 0.8333, 0.5, 0.2373], ["C", 0.0, 0.8333, 0.2373], ["C", 0.0, 0.3333, 0.2373], ["H", 0.1667, 0.6667, 0.261], ["H", 0.3333, 0.0, 0.261], ["H", 0.1667, 0.1667, 0.261], ["H", 0.3333, 0.5, 0.261], ["H", 0.5, 0.8333, 0.261], ["H", 0.5, 0.3333, 0.261], ["H", 0.6667, 0.6667, 0.261], ["H", 0.8333, 0.0, 0.261], ["H", 0.6667, 0.1667, 0.261], ["H", 0.8333, 0.5, 0.261], ["H", 0.0, 0.8333, 0.261], ["H", 0.0, 0.3333, 0.261], ["O", 0.6756, 0.3638, 0.6426], ["O", 0.5213, 0.9845, 0.9648], ["Si", 0.0522, 0.5402, 0.7732], ["Y", 0.4996, 0.9956, 0.7856], ["Si", 0.3587, 0.1873, 0.6793], ["O", 0.911, 0.1782, 0.847], ["Y", 0.7066, 0.496, 0.859], ["O", 0.6527, 0.7965, 0.9663], ["Y", 0.3108, 0.1184, 0.848], ["Si", 0.1689, 0.6149, 0.8356], ["Si", 0.5249, 0.2608, 0.9426], ["Y", 0.8689, 0.0362, 0.6782], ["O", 0.0156, 0.4975, 0.9627], ["O", 0.7789, 0.5448, 0.7025], ["O", 0.6032, 0.8824, 0.8487], ["O", 0.1615, 0.8902, 0.8983], ["O", 0.6671, 0.4659, 0.8068], ["Si", 0.5758, 0.311, 0.7891], ["O", 0.4844, 0.7372, 0.6932], ["O", 0.9355, 0.5824, 0.7595], ["O", 0.1538, 0.6558, 0.9075], ["O", 0.5153, 0.5107, 0.9666], ["O", 0.9551, 0.0951, 0.7767], ["O", 0.9935, 0.3244, 0.8988], ["Y", 0.8737, 0.9522, 0.8475], ["O", 0.3155, 0.3022, 0.6927], ["O", 0.1886, 0.4721, 0.6921], ["O", 0.5748, 0.1559, 0.9251], ["O", 0.9901, 0.0002, 0.6446], ["O", 0.4229, 0.9201, 0.7418], ["O", 0.3974, 0.9634, 0.8398], ["O", 0.6594, 0.3459, 0.9654], ["O", 0.6768, 0.6861, 0.8568], ["O", 0.2303, 0.0265, 0.6897], ["Si", 0.4435, 0.8602, 0.8561], ["O", 0.6913, 0.9804, 0.7655], ["O", 0.7231, 0.7462, 0.686], ["Si", 0.1968, 0.332, 0.7085], ["O", 0.3926, 0.527, 0.9032], ["O", 0.8366, 0.1764, 0.6456], ["O", 0.8109, 0.6663, 0.9673], ["O", 0.4982, 0.3519, 0.7609], ["O", 0.1378, 0.6333, 0.8019], ["O", 0.5139, 0.5599, 0.647], ["Si", 0.9389, 0.3247, 0.8647], ["O", 0.4992, 0.0073, 0.6458], ["Y", 0.3155, 0.8619, 0.9313], ["Y", 0.8377, 0.204, 0.7463], ["O", 0.1472, 0.8372, 0.963], ["O", 0.1461, 0.3152, 0.9614], ["Y", 0.7429, 0.6033, 0.7511], ["O", 0.2196, 0.2355, 0.902], ["O", 0.3764, 0.1675, 0.9626], ["O", 0.1078, 0.7084, 0.8516], ["O", 0.0346, 0.1973, 0.7106], ["O", 0.3391, 0.6847, 0.845], ["O", 0.7099, 0.0001, 0.9186], ["Si", 0.823, 0.6744, 0.6788], ["O", 0.1066, 0.0836, 0.8332], ["O", 0.17, 0.3524, 0.6424], ["Y", 0.5391, 0.6751, 0.8157], ["O", 0.1575, 0.8479, 0.642], ["Y", 0.4674, 0.9544, 0.6937], ["Si", 0.8126, 0.9331, 0.773], ["O", 0.8895, 0.3649, 0.7124], ["Y", 0.0859, 0.2604, 0.8091], ["Si", 0.5718, 0.7088, 0.6673], ["Y", 0.7303, 0.2733, 0.6777], ["Si", 0.0795, 0.7214, 0.886], ["Y", 0.9512, 0.8135, 0.9276], ["O", 0.0299, 0.5023, 0.6464], ["O", 0.3463, 0.1908, 0.6438], ["Si", 0.3993, 0.4288, 0.7661], ["O", 0.4451, 0.1821, 0.8077], ["O", 0.2783, 0.3999, 0.7408], ["Si", 0.1776, 0.4957, 0.6566], ["O", 0.8066, 0.1663, 0.9629], ["O", 0.5292, 0.5994, 0.7636], ["O", 0.6558, 0.8467, 0.6441], ["O", 0.7072, 0.0741, 0.7021], ["O", 0.6978, 0.6737, 0.9209], ["O", 0.9081, 0.6533, 0.8906], ["O", 0.5017, 0.1931, 0.6927], ["Y", 0.1747, 0.492, 0.9307], ["O", 0.4347, 0.8522, 0.892], ["O", 0.2236, 0.7776, 0.6918], ["Y", 0.0254, 0.5879, 0.7116], ["Y", 0.4071, 0.7122, 0.744], ["O", 0.9908, 0.3708, 0.7802], ["Si", 0.6612, 0.0801, 0.9414], ["Y", 0.6011, 0.7707, 0.8944], ["O", 0.6634, 0.2385, 0.774], ["Y", 0.9892, 0.1384, 0.9226], ["O", 0.3268, 0.683, 0.9615], ["O", 0.1713, 0.5948, 0.7468], ["O", 0.091, 0.4443, 0.845], ["O", 0.7708, 0.8411, 0.8042], ["O", 0.443, 0.7722, 0.7904], ["O", 0.9072, 0.944, 0.8954], ["Si", 0.3816, 0.3702, 0.8971], ["O", 0.4492, 0.3509, 0.8649], ["O", 0.8196, 0.3721, 0.8616], ["O", 0.824, 0.8286, 0.7485], ["O", 0.5041, 0.3576, 0.9185], ["Si", 0.658, 0.6533, 0.9547], ["O", 0.326, 0.4105, 0.7984], ["O", 0.9887, 0.7838, 0.6907], ["Si", 0.1527, 0.8653, 0.6768], ["O", 0.9854, 0.9927, 0.961], ["O", 0.8349, 0.6606, 0.6439], ["O", 0.3122, 0.6456, 0.6433]]}, "structure_after_r2scan": {"lattice_angstrom": [[9.228, 5.328, 0.0], [-9.228, 5.328, 0.0], [0.0, 0.0, 45.101]], "sites_fractional": [["Si", 0.0041, 0.502, 0.6082], ["Si", 0.1672, 0.8392, 0.6062], ["Si", 0.9993, 0.0007, 0.6085], ["Si", 0.1681, 0.3335, 0.6056], ["Si", 0.3322, 0.6677, 0.6064], ["Si", 0.3378, 0.1727, 0.6078], ["Si", 0.504, 0.5117, 0.6094], ["Si", 0.6676, 0.839, 0.6069], ["Si", 0.5012, 0.0041, 0.6098], ["Si", 0.6684, 0.3391, 0.6077], ["Si", 0.8362, 0.6677, 0.6073], ["Si", 0.8337, 0.1704, 0.6087], ["C", 0.167, 0.6703, 0.5938], ["C", 0.3359, 0.0047, 0.594], ["C", 0.1678, 0.167, 0.5941], ["C", 0.3358, 0.5027, 0.5932], ["C", 0.4991, 0.8353, 0.5943], ["C", 0.502, 0.3421, 0.5946], ["C", 0.6704, 0.672, 0.5943], ["C", 0.8338, 0.004, 0.5941], ["C", 0.6671, 0.1697, 0.5944], ["C", 0.8385, 0.5032, 0.5939], ["C", 0.9993, 0.8352, 0.5934], ["C", 0.0009, 0.3354, 0.5936], ["Si", 0.1662, 0.6669, 0.5517], ["Si", 0.3343, 0.0011, 0.5521], ["Si", 0.1667, 0.1662, 0.552], ["Si", 0.3345, 0.5003, 0.5516], ["Si", 0.4996, 0.8339, 0.5521], ["Si", 0.5001, 0.3354, 0.5524], ["Si", 0.6672, 0.6672, 0.552], ["Si", 0.8332, 0.0007, 0.5521], ["Si", 0.6665, 0.1667, 0.5525], ["Si", 0.835, 0.5004, 0.552], ["Si", 0.9994, 0.8336, 0.5518], ["Si", 0.9992, 0.3334, 0.5518], ["C", 0.1667, 0.5, 0.538], ["C", 0.3333, 0.8333, 0.538], ["C", 0.1667, 1.0, 0.538], ["C", 0.3333, 0.3333, 0.538], ["C", 0.5, 0.6667, 0.538], ["C", 0.5, 0.1667, 0.538], ["C", 0.6667, 0.5, 0.538], ["C", 0.8333, 0.8333, 0.538], ["C", 0.6667, 1.0, 0.538], ["C", 0.8333, 0.3333, 0.538], ["C", 0.0, 0.6667, 0.538], ["C", 0.0, 0.1667, 0.538], ["Si", 0.1667, 0.5, 0.496], ["Si", 0.3333, 0.8333, 0.496], ["Si", 0.1667, 1.0, 0.496], ["Si", 0.3333, 0.3333, 0.496], ["Si", 0.5, 0.6667, 0.496], ["Si", 0.5, 0.1667, 0.496], ["Si", 0.6667, 0.5, 0.496], ["Si", 0.8333, 0.8333, 0.496], ["Si", 0.6667, 1.0, 0.496], ["Si", 0.8333, 0.3333, 0.496], ["Si", 0.0, 0.6667, 0.496], ["Si", 0.0, 0.1667, 0.496], ["C", 0.1667, 0.6667, 0.482], ["C", 0.3333, 0.0, 0.482], ["C", 0.1667, 0.1667, 0.482], ["C", 0.3333, 0.5, 0.482], ["C", 0.5, 0.8333, 0.482], ["C", 0.5, 0.3333, 0.482], ["C", 0.6667, 0.6667, 0.482], ["C", 0.8333, 0.0, 0.482], ["C", 0.6667, 0.1667, 0.482], ["C", 0.8333, 0.5, 0.482], ["C", 0.0, 0.8333, 0.482], ["C", 0.0, 0.3333, 0.482], ["Si", 0.1667, 0.6667, 0.4401], ["Si", 0.3333, 0.0, 0.4401], ["Si", 0.1667, 0.1667, 0.4401], ["Si", 0.3333, 0.5, 0.4401], ["Si", 0.5, 0.8333, 0.4401], ["Si", 0.5, 0.3333, 0.4401], ["Si", 0.6667, 0.6667, 0.4401], ["Si", 0.8333, 0.0, 0.4401], ["Si", 0.6667, 0.1667, 0.4401], ["Si", 0.8333, 0.5, 0.4401], ["Si", 0.0, 0.8333, 0.4401], ["Si", 0.0, 0.3333, 0.4401], ["C", 1.0, 0.5, 0.4263], ["C", 0.1667, 0.8333, 0.4263], ["C", 0.0, 0.0, 0.4263], ["C", 0.1667, 0.3333, 0.4263], ["C", 0.3333, 0.6667, 0.4263], ["C", 0.3333, 0.1667, 0.4263], ["C", 0.5, 0.5, 0.4263], ["C", 0.6667, 0.8333, 0.4263], ["C", 0.5, 1.0, 0.4263], ["C", 0.6667, 0.3333, 0.4263], ["C", 0.8333, 0.6667, 0.4263], ["C", 0.8333, 0.1667, 0.4263], ["Si", 1.0, 0.5, 0.3843], ["Si", 0.1667, 0.8333, 0.3843], ["Si", 0.0, 0.0, 0.3843], ["Si", 0.1667, 0.3333, 0.3843], ["Si", 0.3333, 0.6667, 0.3843], ["Si", 0.3333, 0.1667, 0.3843], ["Si", 0.5, 0.5, 0.3843], ["Si", 0.6667, 0.8333, 0.3843], ["Si", 0.5, 1.0, 0.3843], ["Si", 0.6667, 0.3333, 0.3843], ["Si", 0.8333, 0.6667, 0.3843], ["Si", 0.8333, 0.1667, 0.3843], ["C", 0.1667, 0.6667, 0.3703], ["C", 0.3333, 0.0, 0.3703], ["C", 0.1667, 0.1667, 0.3703], ["C", 0.3333, 0.5, 0.3703], ["C", 0.5, 0.8333, 0.3703], ["C", 0.5, 0.3333, 0.3703], ["C", 0.6667, 0.6667, 0.3703], ["C", 0.8333, 0.0, 0.3703], ["C", 0.6667, 0.1667, 0.3703], ["C", 0.8333, 0.5, 0.3703], ["C", 0.0, 0.8333, 0.3703], ["C", 0.0, 0.3333, 0.3703], ["H", 0.1667, 0.6667, 0.3466], ["H", 0.3333, 0.0, 0.3466], ["H", 0.1667, 0.1667, 0.3466], ["H", 0.3333, 0.5, 0.3466], ["H", 0.5, 0.8333, 0.3466], ["H", 0.5, 0.3333, 0.3466], ["H", 0.6667, 0.6667, 0.3466], ["H", 0.8333, 0.0, 0.3466], ["H", 0.6667, 0.1667, 0.3466], ["H", 0.8333, 0.5, 0.3466], ["H", 0.0, 0.8333, 0.3466], ["H", 0.0, 0.3333, 0.3466], ["Si", 0.0035, 0.4966, 0.9974], ["Si", 0.1605, 0.8283, 0.9988], ["Si", 0.9968, 0.9953, 0.9975], ["Si", 0.1597, 0.3236, 0.9978], ["Si", 0.3294, 0.6651, 0.9979], ["Si", 0.339, 0.163, 0.9988], ["Si", 0.4958, 0.4955, 0.0027], ["Si", 0.6633, 0.8259, 0.0018], ["Si", 0.5021, 0.9935, 0.0013], ["Si", 0.6666, 0.3354, 0.0014], ["Si", 0.8323, 0.6627, 0.0037], ["Si", 0.829, 0.166, 0.9998], ["C", 0.1653, 0.6652, 0.0132], ["C", 0.333, 0.9944, 0.0126], ["C", 0.1678, 0.1608, 0.0116], ["C", 0.3271, 0.4956, 0.0124], ["C", 0.4977, 0.8271, 0.0143], ["C", 0.4978, 0.3302, 0.0148], ["C", 0.6643, 0.6618, 0.0164], ["C", 0.8311, 0.9982, 0.0126], ["C", 0.6639, 0.1654, 0.014], ["C", 0.8361, 0.4972, 0.0139], ["C", 0.9983, 0.8324, 0.014], ["C", 0.9972, 0.328, 0.0133], ["Si", 0.1664, 0.6663, 0.0551], ["Si", 0.333, 0.9986, 0.0553], ["Si", 0.1669, 0.1655, 0.0547], ["Si", 0.3312, 0.4992, 0.0551], ["Si", 0.4988, 0.8316, 0.056], ["Si", 0.4991, 0.3324, 0.0563], ["Si", 0.6661, 0.6659, 0.0571], ["Si", 0.8336, 0.0001, 0.0553], ["Si", 0.6664, 0.1666, 0.056], ["Si", 0.8346, 0.4993, 0.0559], ["Si", 0.0003, 0.8338, 0.0558], ["Si", 0.9996, 0.3325, 0.0552], ["C", 0.1667, 0.5, 0.0697], ["C", 0.3333, 0.8333, 0.0697], ["C", 0.1667, 1.0, 0.0697], ["C", 0.3333, 0.3333, 0.0697], ["C", 0.5, 0.6667, 0.0697], ["C", 0.5, 0.1667, 0.0697], ["C", 0.6667, 0.5, 0.0697], ["C", 0.8333, 0.8333, 0.0697], ["C", 0.6667, 1.0, 0.0697], ["C", 0.8333, 0.3333, 0.0697], ["C", 0.0, 0.6667, 0.0697], ["C", 0.0, 0.1667, 0.0697], ["Si", 0.1667, 0.5, 0.1117], ["Si", 0.3333, 0.8333, 0.1117], ["Si", 0.1667, 1.0, 0.1117], ["Si", 0.3333, 0.3333, 0.1117], ["Si", 0.5, 0.6667, 0.1117], ["Si", 0.5, 0.1667, 0.1117], ["Si", 0.6667, 0.5, 0.1117], ["Si", 0.8333, 0.8333, 0.1117], ["Si", 0.6667, 1.0, 0.1117], ["Si", 0.8333, 0.3333, 0.1117], ["Si", 0.0, 0.6667, 0.1117], ["Si", 0.0, 0.1667, 0.1117], ["C", 0.1667, 0.6667, 0.1256], ["C", 0.3333, 0.0, 0.1256], ["C", 0.1667, 0.1667, 0.1256], ["C", 0.3333, 0.5, 0.1256], ["C", 0.5, 0.8333, 0.1256], ["C", 0.5, 0.3333, 0.1256], ["C", 0.6667, 0.6667, 0.1256], ["C", 0.8333, 0.0, 0.1256], ["C", 0.6667, 0.1667, 0.1256], ["C", 0.8333, 0.5, 0.1256], ["C", 0.0, 0.8333, 0.1256], ["C", 0.0, 0.3333, 0.1256], ["Si", 0.1667, 0.6667, 0.1675], ["Si", 0.3333, 0.0, 0.1675], ["Si", 0.1667, 0.1667, 0.1675], ["Si", 0.3333, 0.5, 0.1675], ["Si", 0.5, 0.8333, 0.1675], ["Si", 0.5, 0.3333, 0.1675], ["Si", 0.6667, 0.6667, 0.1675], ["Si", 0.8333, 0.0, 0.1675], ["Si", 0.6667, 0.1667, 0.1675], ["Si", 0.8333, 0.5, 0.1675], ["Si", 0.0, 0.8333, 0.1675], ["Si", 0.0, 0.3333, 0.1675], ["C", 1.0, 0.5, 0.1813], ["C", 0.1667, 0.8333, 0.1813], ["C", 0.0, 0.0, 0.1813], ["C", 0.1667, 0.3333, 0.1813], ["C", 0.3333, 0.6667, 0.1813], ["C", 0.3333, 0.1667, 0.1813], ["C", 0.5, 0.5, 0.1813], ["C", 0.6667, 0.8333, 0.1813], ["C", 0.5, 1.0, 0.1813], ["C", 0.6667, 0.3333, 0.1813], ["C", 0.8333, 0.6667, 0.1813], ["C", 0.8333, 0.1667, 0.1813], ["Si", 1.0, 0.5, 0.2233], ["Si", 0.1667, 0.8333, 0.2233], ["Si", 0.0, 0.0, 0.2233], ["Si", 0.1667, 0.3333, 0.2233], ["Si", 0.3333, 0.6667, 0.2233], ["Si", 0.3333, 0.1667, 0.2233], ["Si", 0.5, 0.5, 0.2233], ["Si", 0.6667, 0.8333, 0.2233], ["Si", 0.5, 1.0, 0.2233], ["Si", 0.6667, 0.3333, 0.2233], ["Si", 0.8333, 0.6667, 0.2233], ["Si", 0.8333, 0.1667, 0.2233], ["C", 0.1667, 0.6667, 0.2373], ["C", 0.3333, 0.0, 0.2373], ["C", 0.1667, 0.1667, 0.2373], ["C", 0.3333, 0.5, 0.2373], ["C", 0.5, 0.8333, 0.2373], ["C", 0.5, 0.3333, 0.2373], ["C", 0.6667, 0.6667, 0.2373], ["C", 0.8333, 0.0, 0.2373], ["C", 0.6667, 0.1667, 0.2373], ["C", 0.8333, 0.5, 0.2373], ["C", 0.0, 0.8333, 0.2373], ["C", 0.0, 0.3333, 0.2373], ["H", 0.1667, 0.6667, 0.261], ["H", 0.3333, 0.0, 0.261], ["H", 0.1667, 0.1667, 0.261], ["H", 0.3333, 0.5, 0.261], ["H", 0.5, 0.8333, 0.261], ["H", 0.5, 0.3333, 0.261], ["H", 0.6667, 0.6667, 0.261], ["H", 0.8333, 0.0, 0.261], ["H", 0.6667, 0.1667, 0.261], ["H", 0.8333, 0.5, 0.261], ["H", 0.0, 0.8333, 0.261], ["H", 0.0, 0.3333, 0.261], ["O", 0.6774, 0.3577, 0.6426], ["O", 0.5218, 0.9813, 0.9643], ["Si", 0.0609, 0.5306, 0.7728], ["Y", 0.5083, 0.9845, 0.7848], ["Si", 0.3584, 0.1795, 0.679], ["O", 0.9143, 0.1671, 0.8465], ["Y", 0.7091, 0.4848, 0.8603], ["O", 0.6547, 0.7934, 0.9656], ["Y", 0.3193, 0.1108, 0.8458], ["Si", 0.1711, 0.6039, 0.8358], ["Si", 0.5259, 0.2581, 0.9426], ["Y", 0.8726, 0.035, 0.6771], ["O", 0.019, 0.4939, 0.9623], ["O", 0.782, 0.5333, 0.7019], ["O", 0.6056, 0.8708, 0.8485], ["O", 0.1615, 0.8757, 0.8985], ["O", 0.67, 0.453, 0.8065], ["Si", 0.5825, 0.2996, 0.7883], ["O", 0.4869, 0.7298, 0.6927], ["O", 0.9421, 0.5704, 0.7594], ["O", 0.1584, 0.643, 0.9065], ["O", 0.5156, 0.508, 0.9661], ["O", 0.9618, 0.0832, 0.7766], ["O", 0.99, 0.3149, 0.8986], ["Y", 0.8813, 0.9422, 0.8475], ["O", 0.3198, 0.2989, 0.6918], ["O", 0.1925, 0.4669, 0.6919], ["O", 0.5777, 0.1549, 0.9249], ["O", 0.9913, 0.996, 0.6441], ["O", 0.4306, 0.9095, 0.7414], ["O", 0.4006, 0.9523, 0.8394], ["O", 0.6603, 0.3447, 0.9652], ["O", 0.685, 0.6778, 0.8567], ["O", 0.2252, 0.0212, 0.6892], ["Si", 0.4466, 0.85, 0.8561], ["O", 0.6987, 0.9659, 0.7636], ["O", 0.723, 0.7343, 0.6862], ["Si", 0.2015, 0.3272, 0.7083], ["O", 0.4031, 0.5286, 0.9019], ["O", 0.8376, 0.1733, 0.6452], ["O", 0.8121, 0.6621, 0.9673], ["O", 0.5046, 0.3407, 0.7599], ["O", 0.1442, 0.6228, 0.8018], ["O", 0.5149, 0.5548, 0.6464], ["Si", 0.9402, 0.3133, 0.8642], ["O", 0.5018, 0.0029, 0.6455], ["Y", 0.3161, 0.8482, 0.9314], ["Y", 0.8453, 0.1937, 0.7455], ["O", 0.1495, 0.833, 0.9625], ["O", 0.143, 0.3074, 0.9619], ["Y", 0.7496, 0.5901, 0.7515], ["O", 0.2191, 0.2441, 0.9036], ["O", 0.3775, 0.1669, 0.9624], ["O", 0.1052, 0.6942, 0.8514], ["O", 0.0396, 0.1924, 0.7106], ["O", 0.3412, 0.6751, 0.845], ["O", 0.7114, 0.9983, 0.9183], ["Si", 0.8242, 0.6648, 0.6787], ["O", 0.1121, 0.0724, 0.8329], ["O", 0.1708, 0.3481, 0.6421], ["Y", 0.546, 0.665, 0.816], ["O", 0.1587, 0.8425, 0.642], ["Y", 0.4717, 0.9458, 0.6932], ["Si", 0.82, 0.9211, 0.7728], ["O", 0.8949, 0.3568, 0.7121], ["Y", 0.0908, 0.2489, 0.809], ["Si", 0.5755, 0.7021, 0.667], ["Y", 0.7307, 0.2682, 0.6779], ["Si", 0.0796, 0.7073, 0.8862], ["Y", 0.9555, 0.8071, 0.9281], ["O", 0.032, 0.4984, 0.6465], ["O", 0.3484, 0.1845, 0.6436], ["Si", 0.4058, 0.4175, 0.7658], ["O", 0.4496, 0.1682, 0.8058], ["O", 0.2869, 0.3952, 0.7402], ["Si", 0.1796, 0.4913, 0.6564], ["O", 0.8069, 0.1641, 0.9627], ["O", 0.5357, 0.5879, 0.7637], ["O", 0.6596, 0.8413, 0.6441], ["O", 0.7104, 0.0684, 0.7016], ["O", 0.7019, 0.6674, 0.9208], ["O", 0.9087, 0.6398, 0.8912], ["O", 0.5, 0.1828, 0.6924], ["Y", 0.1773, 0.4808, 0.9308], ["O", 0.4395, 0.8454, 0.892], ["O", 0.2276, 0.7746, 0.6916], ["Y", 0.0314, 0.5798, 0.7113], ["Y", 0.4161, 0.7023, 0.7438], ["O", 0.0014, 0.3609, 0.779], ["Si", 0.662, 0.0776, 0.9412], ["Y", 0.6085, 0.7666, 0.8943], ["O", 0.6721, 0.2291, 0.7733], ["Y", 0.9849, 0.1305, 0.9233], ["O", 0.328, 0.6754, 0.9612], ["O", 0.1792, 0.5883, 0.7462], ["O", 0.0932, 0.4328, 0.8448], ["O", 0.7754, 0.8318, 0.8043], ["O", 0.4511, 0.7621, 0.7902], ["O", 0.909, 0.9365, 0.8958], ["Si", 0.3836, 0.3676, 0.8968], ["O", 0.446, 0.3406, 0.8646], ["O", 0.8201, 0.3596, 0.8599], ["O", 0.8347, 0.8147, 0.7492], ["O", 0.5059, 0.3524, 0.9177], ["Si", 0.6599, 0.6495, 0.9546], ["O", 0.3304, 0.3943, 0.7979], ["O", 0.9898, 0.7737, 0.6904], ["Si", 0.1539, 0.8595, 0.6768], ["O", 0.9857, 0.9866, 0.961], ["O", 0.8356, 0.6557, 0.6436], ["O", 0.3127, 0.641, 0.6431]]}, "definitions": "The barrier for holes is the channel's valence edge less the insulator's, and that for electrons is the insulator's conduction edge less the channel's. By our own rule, the glass's valence edge passes over one filled level for every 20 anions, which in oxides usually puts it 0.2 to 0.7 eV under the highest, and with nitrogen can put it further. Its conduction edge passes over up to as many empty levels that are spread over fewer than ten atoms.", "run_times": ["r²SCAN and HSE06 on the channel's crystal (8 atoms): 8 s on 16 vCPUs (Intel Xeon).", "melt, quench and vibrations of the glass with PET-MAD, 6 runs (110 atoms): 1,613 to 2,934 s each on 4 vCPUs (AMD EPYC).", "r²SCAN relaxation of the glass in the DFT code, 6 runs (110 atoms): 93 to 789 s each on 16 vCPUs (AMD EPYC, Intel Xeon).", "levels of the glass in the DFT code, once with HSE06 and twice with dielectric-dependent PBE0, 6 runs (110 atoms): 239 to 396 s each on 16 vCPUs (AMD EPYC, Intel Xeon).", "melt and quench of the insulator on the channel with PET-MAD, 10 runs (279 atoms): 650 to 1,751 s each on 16 vCPUs (AMD EPYC, Intel Xeon).", "r²SCAN relaxation of the stack in the DFT code, 10 runs (375 atoms): 175 to 555 s each on 16 vCPUs (AMD EPYC, Intel Xeon)."]}